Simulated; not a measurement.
{"step": "SiCl* + H* → HCl* + Si*", "covered_by": "O*, 18 in the cell, or 14.5 a nm²", "face": "tetragonal MoSi₂(112)", "about": "Part of a network of reactions for the thermal atomic layer deposition of MoSi2 on itself. The slab was cut from the crystal at rev-vdW-DF2's lattice (a = 3.215, c = 7.867 Å), and is 8.3 Å thick, with its lowest 57% of atoms held and Si outermost. In rev-vdW-DF2 it had the lowest surface energy of 19 endings of 9 low-index faces that aren't polar, each in its smallest cell, at chemical potentials midway between those of the film's equilibria with its two neighbouring solids. In rev-vdW-DF2's tests of this slab with Cl, CO and an adatom, a finer k-mesh than the energies' moved an energy of adsorption by up to 0.02 eV (1.8%), a wider cell (where the site was the same) by 0.03 eV (2.3%), and more held layers by 0.09 eV (7.4%), where the percentages are of those energies' mean size. Its outer atoms shift off their symmetric places, in patterns that lie within 0.02 eV a cell of one another. The film is taken to be this form of the crystal, though it may grow in another, or be amorphous.", "method": "Plane-wave PAW DFT in our DFT code. rev-vdW-DF2 made the structures and vibrations, from starts that learned potentials proposed, and r²SCAN+rVV10, optB88-vdW and RPBE are single points on those structures. optB88-vdW is close kin to rev-vdW-DF2, so their agreement shows little. RPBE has no dispersion, so it binds large fragments too weakly, to the slab and to each other. A star marks what is adsorbed. Energies are electronic, with no zero-point energy unless they say so. PET-MAD ran with D3 dispersion. The slab is Mo24Si60, with its lowest 48 atoms held, in a cell of 1.24 nm² by 25 Å, with a dipole correction. Its k-mesh is 2×2 shifted for structures and 3×3 for energies, which are extrapolated from a Gaussian smearing of 0.2 eV. Each energy had a search for lower electronic states. rev-vdW-DF2's also tested for a magnet, and the other methods have spin only where it found one. In a bond or a structure the slab's atoms are marked (s) and the layer's (l), and z is from the slab's highest atom under the layer alone. Atoms count as bonded within 1.22 times the sum of their covalent radii plus 0.1 Å, and hollows of different stacking aren't told apart. Wavenumbers are with the slab held still, so by the reduced mass the stretch of a bond to one of its atoms is too low, by up to about half where that atom is much the lighter. The layer is held still too, so the stretch of a heavy atom's bond to one of its light atoms can be several times too low. The layer's copies are spectators, and whatever the equation names is added to them. Every structure has that same count, which stay whole on the slab but are arranged anew, and its energy is taken against the layer alone, as its own search arranged it, which needn't be the lowest way. What is added can squeeze the spectators into the rest of a small cell, which can cost more than on a wide face at this coverage. Only a metal atom that is added, bare or in a complex, may bond to spectators, and not if one of its ligands is their like. Any other bond to one counts as another species, and so as another step. Whether such a layer would form, or last at a process's temperature, isn't tested here. Each reactant and product is at its lowest found, in a cell of its own with the whole layer.", "the_layer_alone_in_rev-vdW-DF2": {"copies_by_their_bonds": {"O to 2 Si": 11, "O to 1 Mo and 2 Si": 6, "O to 1 Mo and 1 Si": 1}, "it_rebuilds_the_face": "It moves atoms of the slab by up to about 1.6 Å."}, "search": "The learned potential PET-MAD began 18 scans and 40 guesses with the bonds half made, tried tops in 112 further arrangements of the spectators, and refined the lowest. DFT tried 2 of its lowest paths, and a lower one may exist. Moves between sites, of the spectators too, are taken to be faster than the step.", "known_errors": ["Against 15 barriers of small molecules on Ru, Rh, Ir and NiAl, derived from measurements (three are those of functionals that match molecular beams, one of them RPBE), the mean absolute error was 0.41 eV (46% of the mean size) in rev-vdW-DF2, 0.50 (55%) in r²SCAN+rVV10, 0.35 (39%) in optB88-vdW and 0.16 (18%) in RPBE. On average rev-vdW-DF2 put the 7 from the gas 0.56 eV (77%) too low, the 5 splittings on the surface 0.29 eV (31%) too low and the 3 recombinations 0.28 eV (22%) too high. In rev-vdW-DF2, 29 differences between them of over 0.2 eV (0.87 on average) were 58% off, and 86% had the right sign. So rev-vdW-DF2 missed our pass mark (0.2 eV and 25%, with differences under 50% off and 85% right in sign). RPBE met it. Trends between faces are barely tested. No measured case had a halogen, a precursor or a large ligand, or was on Mo or a silicide.", "That check is of clean faces. Among spectators only two values were checked, water's binding among O on Ru and CO's barrier to burning among O on Rh (with 0.44 of a layer, against the measured 0.5), and the mean absolute error was 0.18 eV (20% of the mean size) in rev-vdW-DF2, 0.33 (37%) in r²SCAN+rVV10, 0.18 (21%) in optB88-vdW and 0.27 (30%) in RPBE. These are too few for a pass.", "A lower arrangement may exist. A fragment that is no step's reactant has seldom had such a start.", "Of 161 random states and tops on covered faces, a search twice as long from another seed found one lower by over 0.1 eV for 29 (18%), by 1.12 eV at most, and only a higher one for 25. It found one for 1 of the 2 that had none.", "In 14 random cases with no spin in the narrower cells, VASP's r²SCAN+rVV10 gave the saddles' heights over their two ends within 0.008 eV of this program's on average (1.0% of their mean size), and 0.04 eV at worst."], "outcome": "The top is a saddle that was converged on DFT's forces, with a negative curvature along its mode. DFT relaxations from its two sides gave the structures before and after it. Those could stop at 0.05 eV/Å, so either may be a shelf and no true minimum.", "top_above_the_reactants_eV": {"covered": {"rev-vdW-DF2": 3.58, "r²SCAN+rVV10": 3.25, "optB88-vdW": 4.03, "RPBE": 3.58, "range": "0.78 eV, 22% of their mean size (0.78 eV without RPBE)"}, "clean": {"rev-vdW-DF2": 1.51, "r²SCAN+rVV10": 1.8, "optB88-vdW": 1.54, "RPBE": 1.46}}, "top_above_the_products_eV": {"covered": {"rev-vdW-DF2": 1.96, "r²SCAN+rVV10": 1.95, "optB88-vdW": 2.07, "RPBE": 2.18, "range": "0.23 eV, 11% of their mean size (0.12 eV without RPBE)"}, "clean": {"rev-vdW-DF2": 0.35, "r²SCAN+rVV10": 0.42, "optB88-vdW": 0.35, "RPBE": 0.35}}, "reaction_energy_eV": {"covered": {"rev-vdW-DF2": 1.62, "r²SCAN+rVV10": 1.3, "optB88-vdW": 1.96, "RPBE": 1.4, "range": "0.66 eV, 42% of their mean size (0.66 eV without RPBE)", "signs": "agree"}, "clean": {"rev-vdW-DF2": 1.16, "r²SCAN+rVV10": 1.39, "optB88-vdW": 1.19, "RPBE": 1.12}}, "rise_of_the_top_from_the_clean_face_eV": {"rev-vdW-DF2": 2.64, "r²SCAN+rVV10": 2.41, "optB88-vdW": 2.71, "RPBE": 3.22, "range": "0.81 eV, 30% of their mean size (0.30 eV without RPBE)", "signs": "agree"}, "rates": {"about": "By transition-state theory, at kT/h over the highest in free energy of the top and the two sides, with no tunnelling, diffusion or count of equivalent paths. Where two fragments meet, a constant is per site, and is to be multiplied by both coverages. The adsorbate's atoms vibrate harmonically on a rigid slab, with imaginary modes and those under 50 cm⁻¹ raised to that, which understates the entropy of what is loosely bound. They leave out the layer's own vibrations and the entropy of its arrangements.", "°C": [200, 300, 400], "forward": {"rev-vdW-DF2_zero_point_change_to_the_top_eV": -0.12, "rev-vdW-DF2_prefactor_over_the_top_at_300_°C_per_s": "6.5e+12", "log10_rate_constant_per_s": {"rev-vdW-DF2": [-24.1, -17.6, -13.0], "r²SCAN+rVV10": [-20.6, -14.7, -10.5], "optB88-vdW": [-28.8, -21.5, -16.3], "RPBE": [-24.1, -17.6, -13.0], "range": [8.2, 6.8, 5.8], "range_without_RPBE": [8.2, 6.8, 5.8]}}, "backward": {"rev-vdW-DF2_zero_point_change_to_the_top_eV": -0.09, "rev-vdW-DF2_prefactor_over_the_top_at_300_°C_per_s": "3.7e+11", "log10_rate_constant_per_s": {"rev-vdW-DF2": [-8.3, -4.9, -2.4], "r²SCAN+rVV10": [-8.2, -4.8, -2.3], "optB88-vdW": [-9.5, -5.8, -3.2], "RPBE": [-10.6, -6.8, -4.1], "range": [2.4, 2.0, 1.8], "range_without_RPBE": [1.3, 1.0, 0.9]}}}, "in_rev-vdW-DF2": {"apart": {"SiCl*": "Si to 2 Si", "H*": "H to 1 Mo and 1 Si", "HCl*": "it lies clear of the slab", "Si*": "Si to 3 Mo and 3 Si"}, "along_the_path": {"before": {"eV_against_the_top_on_the_structures_mesh": -1.31, "parting_Si1–Cl2_Å": 2.09, "forming_Cl2–H3_Å": 3.15, "bonded": "Si to 3 Si; H to 1 Mo"}, "top": {"eV_against_the_top_on_the_structures_mesh": 0.0, "parting_Si1–Cl2_Å": 2.53, "forming_Cl2–H3_Å": 1.55, "bonded": "Si to 3 Si"}, "after": {"eV_against_the_top_on_the_structures_mesh": -0.6, "parting_Si1–Cl2_Å": 3.23, "forming_Cl2–H3_Å": 1.32, "bonded": "Si to 1 Mo and 4 Si"}}, "at_the_top": {"bonds_to_the_slab_Å": {"Si1–Si(s)": [2.32, 2.37, 2.42]}, "own_bonds_Å": {"Si1–Cl2": 2.53, "Cl2–H3": 1.55}, "bader_charge_e": 0.0, "bader_charges_e": {"Si1": 0.27, "Cl2": -0.39, "H3": 0.13}, "work_function_eV": {"the_layer_alone": 6.2, "with_it": 5.7}, "wavenumbers_cm-1": "770i 87 114 165 316 335 380 669 925", "to_the_nearest_spectators_Å": ["H3–O(l) 2.32", "Si1–O(l) 2.84", "Si1–O(l) 3.02"], "structure_Å": "Si1 0.00 0.00 -0.05; Cl2 -2.05 -0.23 1.42; H3 -2.87 0.19 0.17; Si(s) -1.64 -0.59 -1.66; Si(s) 0.61 2.32 -0.39; Si(s) 1.82 -1.40 -0.35; O(l) -3.11 -1.58 -1.30; O(l) -1.15 2.59 -0.17; O(l) 2.27 1.85 -0.78"}}, "doubts": ["Some of these results are doubtful; see the notes after them."], "notes_on_the_results": {"doubts": ["SiCl*, with the layer, moves an atom of the slab by about 1.6 Å, so it doesn't simply lie on the face as that was cut.", "SiCl* on the clean face moves distant atoms of the slab by up to 0.44 Å, so its energy may include a change of the face itself.", "H*, with the layer, moves an atom of the slab by about 2.07 Å, so it doesn't simply lie on the face as that was cut.", "HCl*, with the layer, moves an atom of the slab by about 1.64 Å, so it doesn't simply lie on the face as that was cut.", "Si*, with the layer, moves an atom of the slab by about 1.88 Å, so it doesn't simply lie on the face as that was cut.", "The top, with the layer, moves an atom of the slab by about 1.74 Å, so it doesn't simply lie on the face as that was cut.", "The clean face's top moves distant atoms of the slab by up to 0.43 Å, so its energy may include a change of the face itself."]}, "run_times": ["a search for a fragment's layers with the learned potential PET-MAD (105 atoms): 2,355 s on 16 vCPUs (AMD EPYC).", "anneals by molecular dynamics, and relaxations with a learned potential, and not DFT (102 atoms): 101 s on one shared H100.", "relaxations with a learned potential, and not DFT (102 atoms): 1 s on one shared H100.", "rev-vdW-DF2 relaxation of a slab in our DFT code, 4 runs (102 atoms): 59 to 104 s each on 16 vCPUs (AMD EPYC).", "rev-vdW-DF2 single point on a slab in our DFT code, with a search for lower electronic states, 3 runs (102 to 105 atoms): 22 to 240 s each on 16 vCPUs (AMD EPYC).", "a search for a fragment's poses with the learned potential PET-MAD (86 atoms): 157 s on 16 vCPUs (AMD EPYC).", "a search for a step's saddles with the learned potential PET-MAD, 2 runs (87 to 105 atoms): 1,645 to 4,653 s each on 16 vCPUs (AMD EPYC, Intel Xeon).", "a search for a fragment's poses among spectators with the learned potential PET-MAD (104 atoms): 794 s on 16 vCPUs (Intel Xeon).", "rev-vdW-DF2 search for a saddle and its ends in our DFT code, with the learned potential PET-MAD choosing the steps (105 atoms): 691 s on 16 vCPUs (AMD EPYC).", "r²SCAN+rVV10 single point on a slab in our DFT code, with a search for lower electronic states, 2 runs (102 to 105 atoms): 142 to 233 s each on 16 vCPUs (AMD EPYC, Intel Xeon).", "optB88-vdW single point on a slab in our DFT code, with a search for lower electronic states, 2 runs (102 to 105 atoms): 35 to 37 s each on 16 vCPUs (AMD EPYC).", "RPBE single point on a slab in our DFT code, with a search for lower electronic states, 2 runs (102 to 105 atoms): 32 to 35 s each on 16 vCPUs (AMD EPYC).", "rev-vdW-DF2 force constants of an adsorbate by finite differences in our DFT code (105 atoms): 224 s on 16 vCPUs (AMD EPYC)."]}